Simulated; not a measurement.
{"formula": "Mg2Pt9Zn", "space_group": "P4/mmm", "property": "optical response and colour of a metal", "method": {"name": "r²SCAN", "program": "dft", "known_error": "In our tests on 21 metals, its reflectance near 633 nm missed the measured one by 4 percentage points in the median, but by 19 to 28 in copper, TiN and AuAl₂, and in an earlier test by 38 in VN."}, "notes": ["The spectrum is that of independent particles, without local fields or spin–orbit coupling. The free electrons' damping isn't calculated, but taken as 0.1 eV. The transitions between bands are smeared by 0.1 eV, and their lifetimes, which would smooth peaks and dips, are left out.", "A reflectance is a flat surface's at normal incidence, and the colour is that of its mirror reflection in daylight. They and ε are means over polarisations. The film is free-standing and has that mean ε, and the sunlight is AM1.5G. The sphere is far smaller than the wavelength, and a value for a range is a mean over photon energy. The dip is the lowest clear local minimum from 390 to 750 nm, and its place is only rough.", "The lowest plasmon is taken as the first energy at which ε₁ rises through zero with an ε₂ under 2, or under 5 if that zero is sharp. The strongest peak of energy loss can lie far higher. Over 8 eV ε₁ often grazes zero, so the plasmon can be many eV wide, and another zero could have counted. Its energy hasn't been tested against measurement."], "values": {"unscreened_plasma_energy_of_free_electrons_eV": 5.87, "least_unscreened_plasma_energy_over_polarisations_eV": 5.51, "polarisation_of_plasmon_and_onset": "none, as they are those of the mean ε", "lowest_plasmon_eV": 20.2, "interband_onset_eV": null, "reflectance_percent": {"450 nm": 65, "550 nm": 66, "633 nm": 63, "650 nm": 64}, "permittivity_at_633_nm": {"ε1": -7.3, "ε2": 24}, "dip_in_reflectance": {"wavelength_nm": 610, "reflectance_percent": 62}, "interband_ε2": {"0.5 eV": 50, "0.75 eV": 36, "1 eV": 38, "1.25 eV": 38, "1.5 eV": 31, "2 eV": 24, "3 eV": 12, "5 eV": 4.8}, "plasmonic_quality_−ε1/ε2_at_633_nm": 0.3, "colour_CIELAB": {"L*": 85, "a*": -4, "b*": 0, "C*": 4}, "sunlight_absorbed_by_an_opaque_piece_percent": 31, "daylight_through_a_10_nm_film_percent": 16, "width_of_hyperbolic_range_eV": 0.0, "absorption_of_a_small_sphere_in_water_um2_per_um3": {"400 to 700 nm": 14, "700 to 1350 nm": 3.8}, "mean_interband_ε2_from_800_to_2500_nm": 36}, "structure": {"cell": {"a": 3.918, "c": 11.749}, "sites": [["Mg", "2g", 0, 0, 0.3314], ["Pt", "1c", 0.5, 0.5, 0], ["Pt", "2e", 0, 0.5, 0.5], ["Pt", "2h", 0.5, 0.5, 0.3325], ["Pt", "4i", 0, 0.5, 0.164], ["Zn", "1a", 0, 0, 0]], "relaxed_in": "r²SCAN", "starting_structure": "a calculated one from the Alexandria database"}, "ground_state": {"method": "r²SCAN", "program": "dft", "energy_above_hull_meV_per_atom": 0, "magnetic_order": "none"}, "notes_on_the_results": {"notes": ["The free electrons' plasma energy is 5.87 eV (6.0 across c and 5.5 along c). The mean ε₁ first rises through zero at 6.98 eV, but with an ε₂ of 4.0 that is too damped to count as a plasmon. With such a loss a zero counts only if its width is under a fifth of its energy, and this one's width is 5.82 eV. The lowest zero that is sharp, or has little loss, is the plasmon at 20.20 eV.", "The mean ε₂ of the transitions between bands is already over 1 at 0.3 eV, the lowest energy that is looked at, so no onset is given. A clear window, in which it stays under 1 just above the plasmon, is looked for only where the plasmon lies under 5 eV.", "Between 0.5 and 5 eV, a small sphere of it in water absorbs with its most prominent peak at 4.79 eV, where its cross-section for each volume is 100 μm² per μm³ and ε is −2.2 + 4.7i. The sphere's plasmon needs ε₁ near −3.5 and a small ε₂."]}, "run_times": {"this_property": ["r²SCAN single point with independent-particle optics (12 atoms, 324 k-points, 162-point k-mesh for the optics, 201 bands, k·p interpolation between the k-points): 2.7 min on 4 vCPUs (AMD EPYC)."]}}